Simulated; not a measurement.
{"step": "cyclo[CH(SiI2)CHCHCHCH]* → (Cp)* + SiI2*", "abbreviations": {"Cp": "cyclopentadienyl, C5H5"}, "face": "C49-TiSi₂(021)", "about": "Part of a network of reactions for the thermal atomic layer deposition of TiSi2 on itself. The slab was cut from the crystal at rev-vdW-DF2's lattice (a = 3.537, b = 13.585, c = 3.572 Å), and is 8.6 Å thick, with its lowest 56% of atoms held and Si outermost. In rev-vdW-DF2 it had the lowest surface energy, by only 0.1%, of 34 endings of 9 low-index faces that aren't polar, each in its smallest cell, at chemical potentials midway between those of the film's equilibria with its two neighbouring solids. In rev-vdW-DF2's tests of this slab with Cl, CO and an adatom, a finer k-mesh than the energies' moved an energy of adsorption by up to 0.010 eV (0.7%), a wider cell (where the site was the same) by 0.01 eV (0.8%), and more held layers by 0.04 eV (3.3%), where the percentages are of those energies' mean size. By rev-vdW-DF2's static energies this ending would take up more Si even at the film's Si-poor limit, so a lone fragment here binds to a face that would probably be partly covered. The solid TiSi2 of a cycle's reactions is the usual form, against which this one's static energy is -0.015 eV an atom in rev-vdW-DF2. The film is taken to be this form of the crystal, though it may grow in another, or be amorphous.", "method": "Plane-wave PAW DFT in our DFT code. rev-vdW-DF2 made the structures and vibrations, from starts that learned potentials proposed, and r²SCAN+rVV10, optB88-vdW and RPBE are single points on those structures. optB88-vdW is close kin to rev-vdW-DF2, so their agreement shows little, and RPBE has no dispersion, so it binds large fragments too weakly. A star marks what is adsorbed. Each fragment is alone in its cell on a clean face, where a film that grows is crowded and rough. Energies are electronic, with no zero-point energy unless they say so. The slab is Ti30Si60, with its lowest 50 atoms held, in a cell of 1.36 nm² by 25 Å, with a dipole correction. Its k-mesh is 2×2 shifted for structures and 3×3 for energies, which are extrapolated from a Gaussian smearing of 0.2 eV. Each energy had a search for lower electronic states. rev-vdW-DF2's also tested for a magnet, and the other methods have spin only where it found one. Wavenumbers are with the slab held still, so by the reduced mass the stretch of a bond to one of its atoms is too low, by up to about half where that atom is much the lighter. Reactants and products are each at their lowest found, and apart, from runs that aren't among those timed here. Atoms count as bonded within 1.22 times the sum of their covalent radii plus 0.1 Å, and hollows of different stacking aren't told apart.", "search": "The learned potential PET-MAD began 18 scans and 40 guesses with the bonds half made, and refined the lowest, which it also tried at 24 other places. Another learned potential climbed from 32 copies of the lowest tops. DFT tried 3 of the lowest paths, and a lower one may exist. Moves between sites and conformers are taken to be faster than the step. One calculator jumped between all these structures, which is the likely cause of any warning on its trajectory's energy.", "known_errors": ["Against 15 barriers of small molecules on Ru, Rh, Ir and NiAl, derived from measurements (three are those of functionals that match molecular beams, one of them RPBE), the mean absolute error was 0.41 eV (46% of the mean size) in rev-vdW-DF2, 0.50 (55%) in r²SCAN+rVV10, 0.35 (39%) in optB88-vdW and 0.16 (18%) in RPBE. On average rev-vdW-DF2 put the 7 from the gas 0.56 eV (77%) too low, the 5 splittings on the surface 0.29 eV (31%) too low and the 3 recombinations 0.28 eV (22%) too high. In rev-vdW-DF2, 29 differences between them of over 0.2 eV (0.87 on average) were 58% off, and 86% had the right sign. So rev-vdW-DF2 missed our pass mark (0.2 eV and 25%, with differences under 50% off and 85% right in sign). RPBE met it. Trends between faces are barely tested. No measured case had a halogen, a precursor or a large ligand, or was on Mo or a silicide.", "A random 162 steps were searched again on PET-MAD alone, about three times as hard and from another seed. In rev-vdW-DF2 its top was over 0.1 eV lower (about 14% of a typical barrier) in 24, and that much higher in 11. Only 10 of the lower ones were converged saddles that lead to the products, and those were at most 0.5 eV lower.", "As a test of the program alone, VASP made r²SCAN+rVV10 single points on the same structures for 1099 steps of smaller fragments without spin. Its barriers differed from our DFT code's by a mean 0.004 eV (0.6% of their mean size), and by at most 0.03."], "outcome": "The top is a saddle that was converged on DFT's forces, with a negative curvature along its mode. DFT relaxations from its two sides gave the structures before and after it. Those could stop at 0.05 eV/Å, so either may be a shelf and no true minimum.", "top_above_the_reactants_eV": {"rev-vdW-DF2": 1.29, "r²SCAN+rVV10": 1.42, "optB88-vdW": 1.04, "RPBE": 0.64, "range": "0.78 eV, 71% of their mean size (0.38 eV without RPBE)"}, "reaction_energy_eV": {"rev-vdW-DF2": -0.18, "r²SCAN+rVV10": -0.1, "optB88-vdW": -0.25, "RPBE": -0.39, "range": "0.29 eV, 126% of their mean size (0.15 eV without RPBE)", "signs": "agree"}, "rates": {"about": "By transition-state theory, at kT/h over the highest in free energy of the top and the two sides, with no tunnelling, diffusion or count of equivalent paths. Where two fragments meet, a constant is per site, and is to be multiplied by both coverages. The adsorbate's atoms vibrate harmonically on a rigid slab, with imaginary modes and those under 50 cm⁻¹ raised to that, which understates the entropy of what is loosely bound.", "°C": [200, 300, 400], "forward": {"rev-vdW-DF2_zero_point_change_to_the_top_eV": -0.03, "rev-vdW-DF2_prefactor_over_the_top_at_300_°C_per_s": "7.5e+14", "log10_rate_constant_per_s": {"rev-vdW-DF2": [1.4, 3.8, 5.6], "r²SCAN+rVV10": [-0.1, 2.6, 4.6], "optB88-vdW": [4.0, 6.0, 7.4], "RPBE": [8.3, 9.5, 10.4], "range": [8.4, 6.9, 5.8], "range_without_RPBE": [4.1, 3.4, 2.8]}}, "backward": {"rev-vdW-DF2_zero_point_change_to_the_top_eV": -0.04, "rev-vdW-DF2_prefactor_over_the_top_at_300_°C_per_s": "7.7e+12", "log10_rate_constant_per_s": {"rev-vdW-DF2": [-2.4, 0.3, 2.2], "r²SCAN+rVV10": [-3.0, -0.2, 1.8], "optB88-vdW": [-0.5, 1.9, 3.5], "RPBE": [2.3, 4.2, 5.5], "range": [5.3, 4.4, 3.7], "range_without_RPBE": [2.5, 2.1, 1.7]}}}, "in_rev-vdW-DF2": {"apart": {"cyclo[CH(SiI2)CHCHCHCH]*": "Si to 1 Si and 1 Ti; I to 1 Ti; C to 1 Si (×4)", "(Cp)*": "C to 1 Si", "SiI2*": "I to 1 Si and 1 Ti; Si to 1 Si and 1 Ti"}, "along_the_path": {"before": {"eV_against_the_top_on_the_structures_mesh": -0.48, "parting_Si2–C4_Å": 1.92, "bonded": "Si to 1 Si; C to 1 Si; C to 1 Ti"}, "top": {"eV_against_the_top_on_the_structures_mesh": 0.0, "parting_Si2–C4_Å": 2.75, "bonded": "Si to 1 Si; C to 1 Si"}, "after": {"eV_against_the_top_on_the_structures_mesh": -1.37, "parting_Si2–C4_Å": 4.18, "bonded": "Si to 2 Si; C to 1 Si"}}, "at_the_top": {"bonds_to_the_slab_Å": {"Si2–Si(s)": [2.35], "C10–Si(s)": [1.98]}, "own_bonds_Å": {"I1–Si2": 2.5, "Si2–I3": 2.5, "C4–C6": 1.45, "C6–C8": 1.36, "C8–C10": 1.49, "C4–C12": 1.38, "C10–C12": 1.49}, "bader_charge_e": -0.63, "bader_charges_e": {"I1": -0.4, "Si2": 0.72, "I3": -0.4, "C4": -0.1, "C6": -0.03, "C8": -0.04, "C10": -0.56, "C12": -0.08}, "work_function_eV": {"clean": 4.95, "with_it": 4.6}, "largest_move_of_a_slab_atom_Å": 0.18, "wavenumbers_cm-1": "72i 10 19 22 41 42 69 77 102 114 144 182 251 341 353 562 601 688 739 782 806 860 888 903 952 971 1011 1055 1093 1160 1259 1357 1398 1506 2891 3064 3115 3133 3137", "structure_Å": "I1 0.00 0.00 3.16; Si2 0.28 -2.35 2.34; I3 1.96 -3.54 3.75; C4 -2.13 -3.49 2.99; H5 -1.78 -2.77 3.74; C6 -1.94 -4.92 3.08; H7 -1.21 -5.42 3.72; C8 -2.84 -5.54 2.26; H9 -2.97 -6.61 2.13; C10 -3.66 -4.52 1.56; H11 -4.74 -4.60 1.81; C12 -3.13 -3.22 2.07; H13 -3.60 -2.26 1.88; Si(s) 0.27 -2.74 0.03; Si(s) -3.88 -4.83 -0.38"}}, "run_times": ["a search for a fragment's poses with the learned potential PET-MAD (103 atoms): 792 s on 16 vCPUs (AMD EPYC).", "a search for a step's saddles with the learned potential PET-MAD (103 atoms): 2,409 s on 16 vCPUs (AMD EPYC).", "rev-vdW-DF2 search for a saddle and its ends in our DFT code, with the learned potential PET-MAD choosing the steps, 2 runs (103 atoms): 480 to 931 s each on 16 vCPUs (AMD EPYC, Intel Xeon).", "rev-vdW-DF2 relaxation of a slab in our DFT code (90 atoms): 52 s on 16 vCPUs (Intel Xeon).", "rev-vdW-DF2 single point on a slab in our DFT code, with a search for lower electronic states, 3 runs (90 to 103 atoms): 31 to 735 s each on 16 vCPUs (AMD EPYC, Intel Xeon).", "r²SCAN+rVV10 single point on a slab in our DFT code, with a search for lower electronic states, 2 runs (90 to 103 atoms): 119 to 253 s each on 16 vCPUs (AMD EPYC).", "optB88-vdW single point on a slab in our DFT code, with a search for lower electronic states, 2 runs (90 to 103 atoms): 33 to 65 s each on 16 vCPUs (AMD EPYC).", "RPBE single point on a slab in our DFT code, with a search for lower electronic states, 2 runs (90 to 103 atoms): 44 s each on 16 vCPUs (AMD EPYC).", "searches for saddles and their ends with a learned potential, and not DFT (103 atoms): 34 s on one shared H100.", "rev-vdW-DF2 force constants of an adsorbate by finite differences in our DFT code, 3 runs (103 atoms): 404 to 510 s each on 16 vCPUs (AMD EPYC)."]}